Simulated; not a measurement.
{"formula": "Rb5AtCl4", "space_group": "C2/m", "property": "relaxed structure and formation energy", "method": {"name": "r²SCAN+rVV10", "program": "our DFT code", "known_error": "On compounds with a large volume per atom in our tests, it missed measured formation enthalpies by 0.06 eV per atom and volumes by 1.7% on average."}, "notes": ["A learned potential took the relaxation's first steps, and DFT finished it. No distortion of lower symmetry was looked for, except any that an order of spins or orbitals brings, so the crystal may be unstable against one.", "The values with spin–orbit coupling rest on a further run, with no atom moved. All the others leave it out. In our tests on six compounds, our DFT code and VASP differed by 0.01 eV per atom on average in the coupling's effect on the formation energy.", "The hull is built from a list of measured and predicted phases of these elements, in the same method. Most of those were relaxed by a learned potential and then loosely by DFT, which in a few left the potential's cell as it was.", "A label such as Rb1 counts that element's sites, in the structure's order.", "The formation energy is relative to bcc Rb, solid At₂ (a calculated form, as the solid has never been made) and Cl₂ molecules.", "Our list of phases has no other structure of this formula, so none was compared.", "Nearly all the compounds of At from which the hull is built are copies of like elements' compounds, so a missing competing phase is likelier than usual.", "Spin–orbit coupling, left out unless a result names it, is strong in At. In our r²SCAN tests it raised four astatides' formation energies by 0.2 eV per At atom, lowered KAtF₄'s by as much, and narrowed the astatides' gaps by up to 0.9 eV.", "Astatine has no stable isotope, so this crystal is radioactive.", "The gap in r²SCAN+rVV10 is typically 20 to 30% too narrow, by our tests.", "With spin–orbit coupling a gap in r²SCAN+rVV10 is usually too narrow, so it needn't be nearer the real one than the gap without."], "structure": {"cell": {"a": 15.712, "b": 4.763, "c": 11.67, "beta": 119.31}, "sites": [["Rb", "2a", 0, 0, 0], ["Rb", "4i", 0.2064, 0, 0.8215], ["Rb", "4i", 0.3841, 0, 0.6135], ["At", "2c", 0, 0, 0.5], ["Cl", "4i", 0.2051, 0, 0.2886], ["Cl", "4i", 0.4066, 0, 0.1017]], "relaxed_in": "r²SCAN+rVV10", "before_relaxation": {"source": "a guess, made by putting other elements into another crystal's structure, with its cell estimated from like compounds, by learned potentials and a fit to DFT's volumes", "space_group": "C2/m", "cell": {"a": 15.934, "b": 4.791, "c": 11.809, "beta": 119.54}, "sites": [["Rb", "2a", 0, 0, 0], ["Rb", "4i", 0.2085, 0, 0.8219], ["Rb", "4i", 0.383, 0, 0.6167], ["At", "2c", 0, 0, 0.5], ["Cl", "4i", 0.2067, 0, 0.2902], ["Cl", "4i", 0.4068, 0, 0.1041]]}}, "values": {"formation_energy_eV_per_atom": -2.104, "energy_above_hull_meV_per_atom": 25, "band_gap_eV": 3.86, "gap_is_direct": true, "least_direct_gap_eV": 3.86, "density_g_per_cm3": 3.4, "volume_Å3_per_atom": 38.08, "magnetic_order": "none", "formation_energy_with_spin_orbit_eV_per_atom": -2.08, "band_gap_with_spin_orbit_eV": 3.28, "least_direct_gap_with_spin_orbit_eV": 3.28, "dimensions_of_bonding": 3, "is_polar": false, "nearest_neighbours_Å": {"Rb–Cl": 3.24, "Rb–At": 3.56}, "neighbours": {"Rb1": "6 Cl (4 at 3.31 and 2 at 3.33 Å) [RbCl₆ octahedron]", "Rb2": "5 Cl (1 at 3.24, 2 at 3.32 and 2 at 3.34 Å) and 1 At at 3.56 Å [RbCl₅At octahedron, angles 86 to 96°]", "Rb3": "4 Cl (2 at 3.24, 1 at 3.34 and 1 at 3.44 Å) and 2 At at 3.62 Å [RbCl₄At₂ octahedron, angles 82 to 97°]", "At": "6 Rb (2 at 3.56 and 4 at 3.62 Å)", "Cl1": "6 Rb at 3.24 to 3.44 Å", "Cl2": "6 Rb (1 at 3.24, 2 at 3.31 and 3 at 3.34 Å)"}, "lowest_mixture_of_other_formulas": [{"formula": "RbCl", "space_group": "Pm-3m", "share_of_atoms": 0.8, "formation_energy_eV_per_atom": -2.282, "structure_is_from": "the Materials Project"}, {"formula": "RbAt", "space_group": "Pm-3m", "share_of_atoms": 0.2, "formation_energy_eV_per_atom": -1.516, "structure_is_by_analogy": true}], "energy_above_that_mixture_meV_per_atom": 25}, "notes_on_the_results": {"notes": ["The RbCl in the mixture lies 5 meV per atom below its usual form, which is in space group Fm-3m (COD 9009736).", "The relaxed crystal is itself among the listed phases, one built by analogy with a form of Rb₅ICl₄.", "No moments survive from a start with parallel spins.", "The band gap is direct, at Γ."]}, "run_times": {"relaxation_and_ground_state": ["The learned potential PET-MAD, first guess at the structure, which DFT may not use (10 atoms): 13 s on 4 vCPUs (AMD EPYC).", "Our DFT code, r²SCAN+rVV10 single point, 2 runs (10 atoms): 30 s (24 k-points) and 83 s (30 k-points, spin-polarised) on 4 vCPUs (Intel Xeon).", "Our DFT code, r²SCAN+rVV10 relaxation, 2 runs (10 atoms): 32 s (108 k-points, 2 steps) and 39 s (30 k-points, 12 steps) on 16 vCPUs.", "Our DFT code, r²SCAN+rVV10 single point with band energies (10 atoms, 30 k-points, bands at 63 k-points): 18 s on 16 vCPUs (Intel Xeon).", "Our DFT code, r²SCAN+rVV10 single point with band energies (10 atoms, 30 k-points, bands at 5 k-points): 33 s on 4 vCPUs (Intel Xeon).", "Our DFT code, r²SCAN+rVV10+SOC single point with band energies, 2 runs (10 atoms, 24 k-points): 36 s (bands at 10 k-points) and 5.7 min (with a search for the band edges over many further k-points) on 16 vCPUs (Intel Xeon).", "Together these used 2.3 vCPU-hours."]}}